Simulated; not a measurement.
{"what": "The passage of one O atom through graphene with a trivacancy.", "series": ["Non-metal atoms through graphene with a trivacancy (the atom changes)", "O atoms through openings in graphene (the opening changes)"], "method": "Plane-wave PAW DFT in VASP 6.6.1, with Gaussian smearing of 0.05 eV, and a correction of the energy for the cell's dipole. Structures, and every value that names no other method, are from r²SCAN+rVV10 on a shifted 2×2 k-mesh, at its own lattice constant. Structures, paths and vibrations are on quicker settings (450 eV, coarser grids and softer datasets), and the values under energies are single points at 500 eV. At each minimum and top the next lower total moment was tried too. So was the next higher, if the free guest and the empty sheet have that much, if moments were opposed, or if the gap for turning a spin was under 1.2 eV. Where a low-lying state had two or more unpaired electrons on separate atoms, one start with those opposed was tried as well. The values of HSE06+D3(BJ), rev-vdW-DF2, RPBE+D3(0) are single points at those structures, from r²SCAN+rVV10's lowest spin state and any of another total within 0.4 eV, and not their own minima or saddles. D3 is added by the library dftd3, with no three-body term. Each value under energies includes the change that r²SCAN+rVV10 gave on a shifted 4×4 k-mesh. The periodic cell is neutral, with one guest, and the sheet free-standing, with no substrate or field. Spin is collinear, with no spin–orbit coupling. Energies are static, with no zero-point or thermal terms, except where they say so.", "search": "The learned potential PET-MAD-S 1.6 proposed the structures: it dropped the atom on up to ten spots of each face (or of one, where they're alike) and put it at 16 random places in the sheet, all within 2.9 Å of the defect's middle. The minima and tops given here were then relaxed in r²SCAN+rVV10, with every atom free and the cell fixed, by our own optimiser. A hop's images were roughly relaxed across it, each with a spring to its proposed place, and its saddle was then converged with no spring. A saddle's order was tested only in the guest's own vibrations. The atom was also dropped into the widest channel in r²SCAN+rVV10 itself, and straight over the potential's best landing if that lay within the sheet and no other drop had reached it. The path is the lowest over all those hops, which may be joined through copies by symmetry. Hops that looked far lower than the highest weren't climbed. No path was tried on which the atom stays behind in place of one of the sheet's, or carries one away, so a lower route may exist.", "lab_check": "This kind missed its only measured barrier: r²SCAN+rVV10 gives 4.2 eV for H through flat graphene, four times the 1.0 eV that one lab infers for it (Sun et al., arXiv:1912.09220), perhaps of another process. H's binding to graphene is within 3% of a value inferred from its lifetime on graphite, and Si's bond in graphene's vacancy within 4% of its imaged length. Six of seven observed sites or moments are right. The exception is H on h-BN, which is seen on B in a thin film, and here rests unbonded. Nothing is checked for the chalcogenides, or for a barrier at a defect.", "known_errors": "The search can miss a lower path or minimum. Two random cases that were searched again, harder and from another seed, gave the same within 1 meV, which is too few to say how often. The cell's size is still untested for atoms. The other functionals are at the main one's lattice constant, so part of their spread is strain. In graphene and h-BN, RPBE gains about 0.8 eV for each Å by which the sheet's bonds lengthen in all, which can be most of a low barrier, and rev-vdW-DF2 a third of that. ", "definitions": "A minimum counts if the guest has pulled none of the sheet's atoms from its place and lies within 3.7 Å of the defect's axis, or else only where no other was found. A landing is the lowest such one that an atom dropped from that side relaxed into, which can lie within the sheet, or any lower one on the paths at over 0.5 Å from the middle on that side, if the way from there has the same top. A barrier is the path's top over that landing, so it leaves out the energy to get away again afterwards. The binding energy is the free atom's and the empty sheet's, less that of the deepest minimum that counts, which needn't lie on the path. A height is over the sheet's middle plane, as that lies about the atom. ", "doubts": ["Some of these results are doubtful; see the notes after them."], "empty_sheet": {"cell": "C69", "lattice_constant_A": 2.456, "faces_are_alike": true, "widest_straight_channel_radius_to_the_nuclei_A": 1.9, "buckling_A": 0.0, "cell_moment_muB": {"r²SCAN+rVV10": 1.0, "HSE06+D3(BJ)": 1.0, "rev-vdW-DF2": 1.0, "RPBE+D3(0)": 1.0}, "about": "It was relaxed from the lowest form that an earlier search, in our DFT code, had found from starts near the plain cut. One whose atoms have hopped to other sites could be lower.", "largest_move_as_the_opening_relaxed_A": 0.47}, "free_atom_moment_muB": {"r²SCAN+rVV10": 2.0, "HSE06+D3(BJ)": 2.0, "rev-vdW-DF2": 2.0, "RPBE+D3(0)": 2.0}, "outcome": "From above the atom relaxes as far as it does from below, so no barrier was found on the way in. What holds it back is the depth of its minimum. Another drop stopped further out, at a height of 1.0 Å and 1.7 eV higher in r²SCAN+rVV10, and the hop in from there wasn't climbed. In r²SCAN+rVV10 the opening holds the atom 5.7 eV more tightly than the perfect sheet's face does, so getting away costs more than passing.", "energies": {"barrier_from_above_eV": {"r²SCAN+rVV10": 0.0}, "binding_energy_eV": {"r²SCAN+rVV10": 7.51, "HSE06+D3(BJ)": 7.56, "rev-vdW-DF2": 7.45, "RPBE+D3(0)": 6.79}, "deepest_minimum_over_half_a_molecule_of_O₂_eV": {"r²SCAN+rVV10": -4.71, "HSE06+D3(BJ)": -4.88, "rev-vdW-DF2": -4.38, "RPBE+D3(0)": -3.91}, "deepest_minimum_over_an_adatom_on_the_perfect_sheet_eV": {"r²SCAN+rVV10": -5.72, "HSE06+D3(BJ)": -5.96, "rev-vdW-DF2": -5.27, "RPBE+D3(0)": -4.97}}, "agreement": {"binding_energy": "The 4 functionals span 0.77 eV (10% of r²SCAN+rVV10's value), and agree on the sign."}, "landing_from_above": {"height_A": 0.0, "nearest_neighbours_A": {"C": [1.37, 1.38]}, "moment_in_the_guest's_paw_sphere_muB": 0.02, "guest_bader_charge_e": -1.14, "largest_move_of_a_sheet_atom_A": 0.33, "sheet_bonds_opened": ["C–C from 1.80 to 2.41 Å"], "cell_moment_muB": {"r²SCAN+rVV10": 2.0, "HSE06+D3(BJ)": 0.0, "rev-vdW-DF2": 1.99, "RPBE+D3(0)": 2.0}, "largest_opposed_moments_in_the_atoms'_spheres_muB": {"HSE06+D3(BJ)": [0.58, -0.14]}, "about_the_moments": "On so coarse a k-mesh a hybrid can give a sheet with little or no gap a false moment."}, "held_in_the_widest_channel": {"about": "In r²SCAN+rVV10 on the quicker settings, with the atom held at the height at which that is narrowest, and all else roughly relaxed on a spring. It needn't be a minimum or a saddle.", "over_the_free_atom_eV": -4.83}, "structures": {"about": "Cartesian positions in Å, from r²SCAN+rVV10, of the guest and then of 24 of the sheet's atoms about its way.", "cell": [[14.737, 0.0, 0.0], [-7.368, 12.762, 0.0], [0.0, 0.0, 14.0]], "empty": ["C -1.23 2.19 0.00", "C 0.00 1.60 0.00", "C -1.24 3.63 0.00", "C 2.44 -4.03 0.00", "C 1.39 -1.62 0.00", "C 2.46 -2.60 0.00", "C 2.37 -0.11 0.00", "C 3.69 -0.62 0.00", "C 1.23 2.19 0.00", "C 2.40 1.37 0.00", "C 0.00 4.33 0.00", "C 1.24 3.63 0.00", "C 3.74 -2.02 0.00", "C 4.91 0.11 0.00", "C 3.64 2.16 0.00", "C 4.90 1.53 0.00", "C -3.69 -0.61 0.00", "C -2.46 -2.60 0.00", "C -2.38 -0.10 0.00", "C -2.40 1.37 0.00", "C 0.00 -3.87 0.00", "C 1.20 -4.69 0.00", "C -1.39 -1.64 0.00", "C 0.00 -2.22 0.00"], "landing_from_above": ["O 1.31 -0.53 0.00", "C -1.20 2.20 0.00", "C 0.04 1.63 0.00", "C -1.22 3.64 0.00", "C 2.43 -4.08 0.00", "C 1.22 -1.90 0.00", "C 2.43 -2.65 0.00", "C 2.51 0.14 0.00", "C 3.71 -0.57 0.00", "C 1.26 2.26 0.00", "C 2.49 1.54 0.00", "C 0.00 4.36 0.00", "C 1.25 3.68 0.00", "C 3.68 -1.98 0.00", "C 4.93 0.15 0.00", "C 3.71 2.26 0.00", "C 4.94 1.57 0.00", "C -3.68 -0.63 0.00", "C -2.49 -2.64 0.00", "C -2.38 -0.10 0.00", "C -2.37 1.37 0.00", "C -0.04 -3.97 0.00", "C 1.19 -4.75 0.00", "C -1.40 -1.75 0.00", "C -0.09 -2.46 0.00"]}, "notes_on_the_results": {"doubts": ["At the landing from above the final single point has a moment of 2.0 μB, and the search had 0.0, so the structure may not be that state's own."]}, "run_times": ["r²SCAN+rVV10 relaxations of the perfect sheet's unit in VASP, at eight lattice constants (2 atoms): 292 s on 8 vCPUs (AMD EPYC).", "r²SCAN+rVV10 relaxation in VASP, with any trials of other spin states, 6 runs (69 to 70 atoms): 2,414 to 21,694 s each on 16 vCPUs (AMD EPYC).", "a search for resting places and paths, by the learned potential PET-MAD-S 1.6 (70 atoms): 87 s on 8 vCPUs (Intel Xeon).", "r²SCAN+rVV10 relaxation of one image across its path, in VASP (70 atoms): 3,581 s on 16 vCPUs (AMD EPYC).", "single points in VASP, with any trials of other spin states, by r²SCAN+rVV10, rev-vdW-DF2, RPBE+D3(0), 2 runs (69 to 70 atoms): 6,643 to 7,873 s each on 16 vCPUs (AMD EPYC).", "single points in VASP, with any trials of other spin states, by r²SCAN+rVV10, HSE06+D3(BJ), 2 runs (69 to 70 atoms): 7,857 to 9,495 s each on 32 vCPUs (AMD EPYC, Intel Xeon).", "single points in VASP, with any trials of other spin states, by r²SCAN+rVV10, rev-vdW-DF2, RPBE+D3(0), 2 runs (1 to 2 atoms): 398 to 596 s each on 8 vCPUs (AMD EPYC).", "single points in VASP, with any trials of other spin states, by r²SCAN+rVV10, HSE06+D3(BJ), 2 runs (1 to 2 atoms): 380 to 462 s each on 8 vCPUs (AMD EPYC).", "single points in VASP, with any trials of other spin states, by r²SCAN+rVV10 (1 atoms): 135 s on 8 vCPUs (AMD EPYC).", "r²SCAN+rVV10 relaxation in VASP, with any trials of other spin states (2 atoms): 500 s on 8 vCPUs (AMD EPYC)."]}